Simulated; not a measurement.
{"formula": "K2NaAlF6", "space_group": "Fm-3m", "property": "spin–orbit splittings at the band edges", "method": {"name": "r²SCAN with spin–orbit coupling", "program": "dft", "known_error": "In our tests on 11 semiconductors with no atom heavier than tellurium, r²SCAN's split-off energies were typically 5% under the measured ones (in Carrier and Wei, arXiv:cond-mat/0403409), while its gaps are usually too narrow, and its spin splittings have had only one test against measurement (Sakano et al., arXiv:1205.3005)."}, "notes": ["The bands, and so the gap, were made self-consistent with spin–orbit coupling, with no atom moved.", "The crystal has an inversion, which with time reversal keeps every level twofold, so no band's spins are split.", "The remaining notes are on the crystal's structure and ground state.", "The gap of a halide in r²SCAN is typically 25 to 35% too narrow, by our tests."], "structure": {"cell": {"a": 8.084}, "sites": [["K", "8c", 0.25, 0.25, 0.25], ["Na", "4a", 0, 0, 0], ["Al", "4b", 0.5, 0.5, 0.5], ["F", "24e", 0.2758, 0, 0]], "relaxed_in": "r²SCAN", "starting_structure": "a measured one from the Crystallography Open Database"}, "values": {"r²SCAN_gap_without_the_coupling_eV": 8.19, "r²SCAN_gap_with_the_coupling_eV": 8.18, "valence_top_at": "Γ", "conduction_bottom_at": "Γ", "valence_split_off_energy_eV": 0.032, "valence_spin_splitting_meV": 0, "valence_spin_splitting_coefficient_α_eV_Å": 0, "conduction_spin_splitting_meV": 0, "conduction_spin_splitting_coefficient_α_eV_Å": 0}, "ground_state": {"method": "r²SCAN", "program": "dft", "energy_above_hull_meV_per_atom": 0, "magnetic_order": "none"}, "notes_on_the_results": {"notes": ["Without the coupling, the valence edge at Γ is a threefold level. With it, the edge there is fourfold, counting spins, and a twofold level lies 32 meV lower, which is the split-off energy.", "Without the coupling, the conduction edge isn't a threefold level that lies clear of the other bands, so it gets no split-off energy."]}, "run_times": {"this_property": ["r²SCAN+SOC single point with band energies (10 atoms, 4×4×4 k-mesh, with a search for the band edges over many further k-points): 5 s on 16 vCPUs (AMD EPYC)."]}}